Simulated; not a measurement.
{"formula": "C4H12GaNO", "space_group": "P2_1/c", "property": "refractive index and optical absorption", "method": {"name": "r²SCAN+rVV10 by independent particles, moved to HSE06's gap, without excitons, local fields, phonons or spin–orbit coupling", "program": "dft", "known_error": "In our tests on three crystals of molecules or rare-gas atoms the refractive index was 6 to 9% too high, partly because their relaxed cells are denser than the measured ones."}, "notes": ["The onsets rest on HSE06's gap, which is too narrow in such crystals, and leave out excitons, which lower a real edge and so take back much of that error, or reverse it. In our two tests, that gap lay 0.3 and 0.4 eV above the measured edge of absorption.", "The remaining notes are on the crystal's structure and ground state.", "In a crystal of molecules, the gap in r²SCAN+rVV10 was typically 35 to 45% narrower than by G₀W₀ in our tests."], "structure": {"cell": {"a": 6.869, "b": 8.519, "c": 11.316, "beta": 99.59}, "sites": [["N", "4e", 0.0656, 0.1118, 0.382], ["H", "4e", 0.0096, 0.7446, 0.276], ["H", "4e", 0.0529, 0.5393, 0.2907], ["H", "4e", 0.1238, 0.5869, 0.5065], ["H", "4e", 0.1935, 0.1108, 0.2256], ["H", "4e", 0.1688, 0.1581, 0.9122], ["H", "4e", 0.2147, 0.2168, 0.539], ["H", "4e", 0.3473, 0.5965, 0.6098], ["H", "4e", 0.3045, 0.0996, 0.7172], ["H", "4e", 0.3571, 0.1962, 0.4213], ["H", "4e", 0.3439, 0.6441, 0.4574], ["H", "4e", 0.4373, 0.5741, 0.261], ["H", "4e", 0.509, 0.0467, 0.6491], ["Ga", "4e", 0.2082, 0.626, 0.065], ["C", "4e", 0.0487, 0.1284, 0.2516], ["C", "4e", 0.2116, 0.2237, 0.4427], ["C", "4e", 0.2608, 0.6528, 0.5316], ["C", "4e", 0.3814, 0.4991, 0.1842], ["O", "4e", 0.1325, 0.5453, 0.9079]], "relaxed_in": "r²SCAN+rVV10", "starting_structure": "a measured one from the Crystallography Open Database"}, "values": {"refractive_index_at_long_wavelengths": 1.59, "electronic_permittivity": 2.54, "refractive_index_at_589_nm": 1.61, "refractive_index_at_589_nm_by_polarisation": {"at 29° from a": 1.58, "at 38° from c": 1.61, "along b": 1.64}, "birefringence_at_long_wavelengths": 0.052, "birefringence_at_589_nm": 0.055, "abbe_number": 56, "onset_of_direct_absorption_at_1_per_μm_eV": 6.22, "onset_above_band_gap_eV": 0.22, "onset_of_direct_absorption_at_10_per_μm_eV": 7.19, "direct_absorption_at_589_nm_per_μm": 0, "efficiency_of_an_ideal_solar_cell_0.5_μm_thick_by_direct_absorption_percent": 0.0}, "ground_state": {"method": "r²SCAN+rVV10", "program": "dft", "energy_above_hull_meV_per_atom": 226, "magnetic_order": "none"}, "notes_on_the_results": {"notes": ["Every transition is moved up by 1.15 eV, which makes the least direct gap 6.03 eV, as in HSE06. The band gap in HSE06 is 6.00 eV, and without phonons nothing is absorbed between the two.", "The transition across r²SCAN+rVV10's least direct gap, at Γ, is forbidden or nearly so: its Kane energy 2|p|²/m is under 0.01 eV. The first transition at that point whose mean Kane energy is 1 eV or more lies 0.40 eV higher.", "Some polarisation reaches 1 per μm at 6.14 eV, and at 6.50 eV all of them do, a spread of 0.37 eV. The first polarisation lies at 14° from a and the last nearly perpendicular to the ab plane, 85° apart.", "Up to 13 eV, the mean ε₂, smoothed by 0.1 eV, has peaks of 1.6 at 8.4 eV, 3.0 at 10.4 eV and 3.5 at 11.8 eV.", "The remaining notes are on the crystal's structure and ground state.", "Its volume ends 6% smaller than in the measured structure from which it began. The calculation leaves out thermal and zero-point expansion."]}, "run_times": {"this_property": ["HSE06 single point with band energies (76 atoms, 12 k-points, bands at 6 k-points): 39 s on 32 vCPUs (Intel Xeon).", "r²SCAN+rVV10 single point with independent-particle optics (76 atoms, 30 k-points, 273 bands, k·p interpolation between the k-points): 2.0 min on 16 vCPUs (Intel Xeon).", "r²SCAN+rVV10 single point with independent-particle optics (76 atoms, 30 k-points, 1 k-point for the optics, 117 empty bands): 65 s on 16 vCPUs (Intel Xeon).", "Together these used 71 vCPU-minutes."]}}